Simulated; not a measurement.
{"formula": "Nb6IrSn", "space_group": "Pm-3", "property": "electric field gradients and quadrupole couplings", "method": {"name": "r²SCAN", "program": "dft", "known_error": "In our tests on 74 crystals, 83 quadrupole couplings of various elements lay typically 10% from the measured ones, and within 25% four times in five, though small ones can be far off."}, "notes": ["The gradients are for atoms at rest. Vzz is the tensor's principal value of largest size. A coupling is the size of eQVzz/h, for the isotope's tabulated quadrupole moment Q (Stone, IAEA, INDC(NDS)-0833, 2021).", "Spin–orbit coupling is left out, which can move the gradients at and beside Ir and Sn. In our tests it moved some heavy elements' by next to nothing, and Bi's in Bi₂Se₃ by over half."], "structure": {"cell": {"a": 5.222}, "sites": [["Nb", "6f", 0.2422, 0, 0.5], ["Ir", "1a", 0, 0, 0], ["Sn", "1b", 0.5, 0.5, 0.5]], "relaxed_in": "r²SCAN", "starting_structure": "a calculated one, made by putting other elements into a structure from the Materials Project or the Crystallography Open Database and relaxing it with the learned potential PET-OMat"}, "values": {"sites": {"Nb": {"Vzz_1e21_V_per_m2": -7.66, "asymmetry": 0.53, "Vzz_axis": "along ⟨100⟩", "isotope": "93Nb", "quadrupole_coupling_size_MHz": 59.2, "highest_NQR_line_MHz": 9.65}, "Ir": {"Vzz_1e21_V_per_m2": 0.0}, "Sn": {"Vzz_1e21_V_per_m2": 0.0}}}, "ground_state": {"method": "r²SCAN", "program": "dft", "energy_above_hull_meV_per_atom": 46, "magnetic_order": "none"}, "notes_on_the_results": {"notes": ["By Löwdin's projections, Nb's d orbitals hold 4.36 electrons, and dxy + dx²−y² − (dxz + dyz)/2 − dz² is +0.16, with z along the axis of Vzz. These counts move charge from anions to cations, so they compare only between sites with like neighbours, and to about 0.03 electron. A positive imbalance makes Vzz more positive, but uneven p orbitals, which aren't counted, often outweigh it."]}, "run_times": {"this_property": ["r²SCAN single point with electric field gradients (8 atoms, 2,662 k-points): 9 s on 16 vCPUs (AMD EPYC).", "r²SCAN single point with electric field gradients (8 atoms, 1,372 k-points): 12 s on 4 vCPUs (AMD EPYC).", "r²SCAN single point (8 atoms, 686 k-points): 10 s on 4 vCPUs (AMD EPYC).", "Together these used 3.9 vCPU-minutes."]}}